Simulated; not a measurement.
{"film": "amorphous InGaZnO₄ of low density (4.75 g/cm³)", "defect": "one added H", "method": "Plane-wave PAW DFT in VASP 6.6.1, with the potentials In_d, Ga_d_GW, Zn, O and H, at 450 eV, in a periodic amorphous cell of about 72 metal atoms, made self-consistent at the one k-point (¼, ¼, ¼). Each run begins with a rough one in PBEsol, which in a charged cell gives a BRMIX warning, as it starts from neutral atoms. Every run is a single point at a structure that r²SCAN relaxed in our DFT code, in a cell that a learned potential had quenched. A defect's structure is a minimum from a search about one site. It needn't be the lowest there, nor its charge the stable one. The cell has one defect for about 100 O, and a uniform background cancels any charge. Its O are matched to the perfect film's by the least movement, which also names any vacant site, and a distance from the defect is from the nearest of that site and its H. r²SCAN and LAK are meta-GGAs, and HSE06 is a screened hybrid. A shift is a core electron's binding energy, as XPS sees it, less its element's mean in the perfect cell. An initial-state shift has no hole, and is that of the depth of r²SCAN's 1s level, for the metals too. A shift with the hole comes from the cost in total energy of taking an electron from one atom's O 1s, In 3d, Ga 2p or Zn 2p shell and out of the cell, while the valence electrons relax, without spin, and the atoms and the other core electrons are held. That cost less the 1s level's depth is set against its mean over eight O, or two atoms of that metal, drawn at random from the perfect cell, and the difference is added to the initial-state shift. A defect's cell is aligned with the perfect one on the levels of the half of the atoms that lie furthest from the defect. The atoms described are any hydroxyl's O, the nearest metal to any H on metal and, where electrons are trapped, the nearby metal or pair of metals whose spheres gain most s electrons in r²SCAN. Beside an H, those must also match the metals that hold the electrons in our DFT code. If that leaves no O or no metal, the most changed one is added, which is that within 4 Å whose 1s level the defect moves most, up or down. In, Ga and Zn count as bonded to O within 2.65, 2.35 and 2.5 Å, and to H within 2.45, 2.2 and 2.25, and H to O within 1.3.", "film's_making": "The film is modelled by 8 cubic, periodic and stoichiometric cells of 168 atoms, with no surface and no hydrogen of their own. A learned potential cooled each from a melt, at 10 K/ps from 1,900 to 700 K, in a swollen box that it then released, which left it less dense, with wider voids. r²SCAN relaxed the cells to zero pressure, though a cube keeps a shear stress of about 1 GPa, and aged them: it put a vacancy (neutral, and +2) or a proton at each O, or a hydride beside each metal atom, relaxed, undid that and relaxed again, and kept any form that was over 0.04 eV lower with no O–O or metal–metal bond. A wider search can still find lower ones. A sputtered or ALD film isn't made so, and its structure may differ.", "known_errors": "An initial-state shift can have the wrong sign beside a defect: in our first 450 or so defects, r²SCAN's hole added 0.4 to 1.0 eV at a hydroxyl, and took 0.3 to 1.0 eV from a metal with trapped electrons, 0.2 ± 0.1 from a hydride's metal and 0.1 ± 0.2 from an O beside a vacancy. Beside a charged defect that was alone, with no free carriers, the shifts would be roughly 0.2 eV higher for each positive charge and lower for each negative one, which can be 100% of them, and that isn't added. The few drawn atoms leave the zero of the shifts with a hole unsure by about 0.04 eV, or 8% of a shift of 0.5 eV. In five defects' cells, a cutoff of 600 eV or four k-points moved r²SCAN's shifts by at most 0.01 eV, or 2% of their mean size. Between gases, such shifts were within about 5% of those of PySCF with all electrons, though each metal had only two or three gases. No larger cell was tried, and no second code has repeated a film.", "lab_check": "Against hydroxyls' measured O 1s shifts in eight crystalline hydroxides and oxyhydroxides, r²SCAN's were 14% (0.16 eV) off on average, mostly too small, which passes our bar of 25%. LAK's and HSE06's were 12% off. In amorphous InGaZnO₄, ZnGa₂O₄ and ZnAl₂O₄, seven separations of O 1s from a metal's line, less the same in that metal's own oxide, were 92% (0.23 eV) off in r²SCAN, which misses that bar, though the sources themselves scatter by 0.1 to 0.3 eV. The shifts of metal–metal bonds in GaSe and InSe had the right sign and were 33% too small, but are too few for a test. No shift at a vacancy or a hydride was checked.", "series": "XPS shifts: added H atoms in amorphous InGaZnO₄ of low density (4.75 g/cm³)", "cell": {"name": "cell 4, site 166", "atoms_with_no_defect": "In24 Ga24 Zn24 O96", "side_Å": 13.71, "film's_density_g/cm³": 4.75}, "charge": "−1", "hydrogen_is": "H on metal", "atoms_within_4_Å_of_the_defect_or_described_below,_by_their_numbers_in_this_cell,_xyz_in_Å": "H 168: 0.00 0.00 0.00; Zn 58: -1.46 -0.50 0.17; In 19: 2.07 -1.31 -0.49; Zn 49: 1.21 1.76 -1.58; O 108: 2.14 -0.96 1.49; O 166: 1.51 2.39 0.38; O 126: -2.20 -1.01 -1.56; O 118: 0.87 -1.96 -2.09; Zn 63: 2.33 1.05 1.58; O 164: -0.27 1.38 -2.70; O 113: 2.53 0.33 -1.66; In 3: -0.63 -0.70 -2.95; O 119: -2.76 -1.06 1.36; O 80: -1.06 2.56 2.34; Zn 69: 0.19 3.58 1.29; O 94: 1.61 1.25 3.33", "about_this_form": ["A wider search in r²SCAN has since found a lower form at this site and charge.", "This form came from a search for H on metal, which usually isn't the lowest at this charge: in r²SCAN a hydroxyl beside a metal–metal bond is often lower.", "The film doesn't go back once this defect is undone, so its changes include a lasting rearrangement."], "atoms": [{"line": "O 1s of atom 108", "is": "the most changed O within 4 Å", "neighbours_(and_how_many_O_each_metal_has)": "Ga at 1.99 Å (5 O), In at 2.01 Å (4 O), Zn at 2.02 Å (4 O)", "from_the_defect_Å": 2.78, "in_the_perfect_film": "Zn at 1.86 Å (3 O), Zn at 2.03 Å (4 O), In at 2.03 Å (4 O)", "moved_from_there_Å": 1.79, "initial-state_shift_in_r²SCAN_eV": -0.71, "of_which_the_change_from_the_perfect_film_eV": -0.72, "shift_with_the_hole_eV": {"r²SCAN": -1.04, "LAK": -1.06, "HSE06": -1.07}}, {"line": "Zn 2p of atom 58", "is": "the nearest metal to an H on metal", "neighbours": "O at 1.85 and 1.96 Å; H at 1.55 Å; nearest metal In at 3.24 Å", "from_the_defect_Å": 1.55, "in_the_perfect_film": "O at 1.86, 1.87 and 1.96 Å; nearest metal In at 3.34 Å", "moved_from_there_Å": 0.4, "initial-state_shift_in_r²SCAN_eV": 0.95, "of_which_the_change_from_the_perfect_film_eV": 0.4, "shift_with_the_hole_eV": {"r²SCAN": 0.69, "LAK": 0.7, "HSE06": 0.69}}], "other_atoms_within_4_Å": {"columns": "the atom (and its neighbours), its distance from the defect in Å, its initial-state shift in r²SCAN, and the change in that from the perfect film, in eV", "rows": ["In 19 (4 O) 2.50 0.10 -0.12", "Zn 49 (4 O) 2.66 -0.15 0.03", "O 166 (GaZn3) 2.85 0.38 0.08", "O 126 (InGaZn) 2.88 -0.05 -0.09", "O 118 (In2Ga) 3.00 0.42 0.18", "Zn 63 (4 O) 3.01 -0.50 -0.22", "O 164 (In2Zn) 3.04 0.08 0.02", "O 113 (InGaZn) 3.05 -0.18 -0.09", "In 3 (5 O) 3.10 0.28 0.10", "O 119 (In2Zn) 3.26 0.11 0.03", "O 80 (GaZn2) 3.62 -0.20 -0.02", "Zn 69 (4 O) 3.81 -0.31 0.04", "O 94 (InZn2) 3.90 -0.70 -0.26"]}, "initial-state_shifts_in_r²SCAN_of_the_cell's_96_O": {"mean_change_from_the_perfect_film_of_the_9_within_4_Å_eV": -0.1, "greatest_eV": {"here": 0.86, "at_the_same_sites_in_the_perfect_film": 0.94}, "number_over_+0.8_eV": {"here": 2, "at_the_same_sites_in_the_perfect_film": 2}}, "rough_addition_to_the_shifts_beside_the_defect_if_it_were_alone,_with_no_background_or_free_carriers,_as_a_point_charge_in_the_film's_calculated_static_permittivity_eV": -0.31, "mean_seconds_for_one_hole_on_16_vCPUs,_with_the_last_two_starting_from_r²SCAN's_orbitals": {"the start in PBEsol": 279, "r²SCAN": 502, "LAK": 652, "HSE06": 2741}, "run_times": ["r²SCAN ground state, with core levels and field gradients, in VASP, 2 runs (168 to 169 atoms): 566 to 652 s each on 16 vCPUs (AMD EPYC, Intel Xeon).", "single points with a core hole in r²SCAN, then LAK, then HSE06, in VASP, 2 runs (169 atoms): 3,971 to 4,378 s each on 16 vCPUs (AMD EPYC).", "LAK ground state, with core levels and field gradients, in VASP (169 atoms): 870 s on 16 vCPUs (AMD EPYC).", "HSE06 ground state, with core levels and field gradients, in VASP (169 atoms): 4,238 s on 16 vCPUs (AMD EPYC)."]}